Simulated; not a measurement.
{"formula": "TiBr2", "space_group": "P-3m1", "property": "relaxed structure and ground state", "method": {"name": "PBE0", "program": "dft", "in_general": "The crystal is relaxed with density functional theory in a plane-wave PAW code, using PBE0, a hybrid functional with a quarter of exact exchange, with spin. DFT starts from a learned potential's guess (PET-MAD or PET-OMat) where that lies near the starting structure, and from the starting structure too where the guess goes far. A few collinear magnetic orders are tried wherever a moment survives, and the relaxation keeps the starting symmetry unless such an order lowers it. All this is at 0 K, for perfectly ordered crystals, without zero-point energy, spin–orbit coupling, a Hubbard U or long-range dispersion forces. Here r²SCAN relaxes each crystal first and searches its magnetic orders. PBE0 then relaxes it again on a coarser k-mesh, and its energy is corrected to the usual mesh by the change that r²SCAN shows between the two. In HSE06, where we tested it, that leaves an error of about 2 meV per atom in an insulator, and up to 20 in a metal. Where both functionals give a crystal no moments and a gap of over 0.15 eV, and r²SCAN shows that the coarser mesh displaces its structure, that is corrected in the same way."}, "structure": {"cell": {"a": 3.892, "c": 7.13}, "sites": [["Ti", "1a", 0, 0, 0], ["Br", "2d", "1/3", "2/3", 0.2112]], "relaxed_in": "PBE0", "starting_structure": "a calculated one from the Materials Project", "before_relaxation": {"space_group": "P-3m1", "cell": {"a": 3.881, "c": 6.424}, "sites": [["Ti", "1a", 0, 0, 0], ["Br", "2d", "1/3", "2/3", 0.2349]]}}, "values": {"volume_Å3_per_atom": 31.19, "density_g_per_cm3": 3.69, "band_gap_eV": 3.44, "least_direct_gap_eV": 3.64, "magnetic_order": "antiferromagnetic", "net_spin_moment_μB_per_formula_unit": 0.0, "largest_atomic_spin_moment_μB": 1.6}, "measured": ["Measured at an unlisted temperature: a = 3.629 Å and c = 6.492 Å (Ehrlich et al., Zeitschrift für anorganische und allgemeine Chemie 312, 80, 1961; COD 1535971). The relaxed volume is 26.3% larger. Only the cell is compared, since that entry's coordinates are uncertain."], "notes_on_the_results": {"notes": ["Relaxed TiBr₂: space group P-3m1, 3 atoms in the primitive cell, 31.19 Å³ per atom, 3.69 g/cm³", "Neighbours: Ti has 6 Br at 2.71 Å [TiBr₆ octahedron]. Br has 3 Ti at 2.71 Å. The shortest Ti–Ti distance is 3.89 Å.", "The strongest bonds, judged by their lengths, form layers, and the shortest contact between those is Br–Br at 4.69 Å.", "DFT ends in this structure both from the starting structure and from a learned potential's guess.", "Formation energy: −1.520 eV per atom, from ω-Ti (space group P6/mmm; PBE0 puts this form 12 meV per atom lower than hcp Ti) and solid Br₂ (space group Cmce).", "Magnetism: undecided, since the states that were compared may fill their orbitals differently. The results here are for the one that ends lowest, which is antiferromagnetic, with no net moment. That doubt is from r²SCAN's search. Spins are opposed in 2/3 of the Ti–Ti pairs at 3.89 Å. The spins form alternating (011) layers, 3.0 Å apart. The moments within atomic spheres, whose radii are about 0.4 of each atom's shortest bond and so grow with it, are Ti ±1.60 μB. r²SCAN searched the magnetic orders from seven collinear starts, and its best with opposed spins was then relaxed in PBE0, as were parallel spins. In PBE0 it lies 25 meV per Ti below them, give or take 12 on these k-meshes. So that difference isn't given as the energy between orders.", "This order strains the crystal by up to 0.7%, which is averaged out in the structure above.", "r²SCAN had relaxed the crystal to 27.67 Å³ per atom.", "Band gap (PBE0): 3.44 eV, indirect. The least direct gap is 3.64 eV. That is in the zone of the magnetic cell, which is twice as large as the crystal's primitive cell and folds its bands. On this structure r²SCAN's gap is 0.95 eV, and its least direct gap is 1.09 eV."]}, "run_times": {"this_calculation": ["r²SCAN single point, 17 runs: from 3 s (3 atoms, 196 k-points, light settings) to 14 s (12 atoms, 48 k-points, spin-polarised, light settings) on 4 vCPUs, summing to 1.7 min.", "r²SCAN relaxation, 4 runs (3 atoms, spin-polarised): from 4 s (144 k-points, 2 steps) to 13 s (576 k-points, 9 steps) on 4 vCPUs (AMD EPYC), summing to 27 s.", "r²SCAN relaxation, 2 runs (6 atoms, spin-polarised): 6 s (240 k-points, 2 steps) and 8 s (135 k-points, 6 steps) on 16 vCPUs.", "PBE0 single point, 3 runs (spin-polarised): from 8 s (3 atoms, 144 k-points) to 37 s (6 atoms, 72 k-points) on 16 vCPUs, summing to 66 s.", "PBEsol+U single point, 4 runs (spin-polarised): from 2 s to 3 s (both of those: 3 atoms, 36 k-points) on 4 vCPUs (AMD EPYC), summing to 11 s.", "PBEsol+U search for the lowest filling of the orbitals, 2 runs (spin-polarised, light settings): 2 s (3 atoms, 36 k-points) and 5 s (6 atoms, 16 k-points) on 4 vCPUs (AMD EPYC).", "PBE0 single point, 2 runs (spin-polarised): 40 s (3 atoms, 144 k-points) and 94 s (6 atoms, 72 k-points) on 16 vCPUs.", "PBE0 relaxation, 4 runs (spin-polarised): from 8 s (3 atoms, 108 k-points, 2 steps) to 79 s (6 atoms, 72 k-points, 9 steps) on 16 vCPUs, summing to 2.9 min.", "r²SCAN single point with band energies, 2 runs (6 atoms, 240 k-points, spin-polarised): 6 s (bands at 43 k-points) and 12 s (bands at 205 k-points) on 16 vCPUs.", "PBE0 single point with band energies (6 atoms, 48 k-points, bands at 4 k-points, spin-polarised): 15 s on 16 vCPUs (AMD EPYC).", "Together these used 2.0 vCPU-hours."]}}